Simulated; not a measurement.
{"formula": "Hf3Se4", "space_group": "C2/m", "property": "relaxed structure and formation energy", "method": {"name": "r²SCAN", "program": "dft", "known_error": "On compounds other than oxides and halides in our tests, it missed measured formation enthalpies by 0.06 eV per atom and volumes by 1.6% on average. Its competing phases and elements may have used one too. Put on one zero, their energies agreed within 0.13 meV per atom in nine of ten, but about one magnetic run in fifty ended in another state."}, "notes": ["A learned potential took the relaxation's first steps, and DFT finished it. No distortion of lower symmetry was looked for, except any that an order of spins or orbitals brings, so the crystal may be unstable against one.", "The values with spin–orbit coupling rest on a further run, with no atom moved. All the others leave it out.", "The hull is built from a list of measured and predicted phases of these elements, in the same method. Most of those were relaxed by a learned potential and then loosely by DFT, which in a few left the potential's cell as it was.", "In our tests the cohesive energies of 22 transition metals missed by 0.4 eV per atom on average, and a compound carries its elements' errors in proportion.", "The states at the Fermi level are averaged over about 0.1 eV.", "A label such as Hf1 counts that element's sites, in the structure's order.", "The formation energy is relative to hcp Hf and trigonal Se."], "caution": "Some of these results are doubtful; see the notes after them.", "structure": {"cell": {"a": 14.399, "b": 3.634, "c": 6.675, "beta": 118.41}, "sites": [["Hf", "2a", 0, 0, 0], ["Hf", "4i", 0.2539, 0, 0.2029], ["Se", "4i", 0.1049, 0, 0.7653], ["Se", "4i", 0.3637, 0, 0.696]], "relaxed_in": "r²SCAN", "before_relaxation": {"source": "a guess, made by putting other elements into another crystal's structure, and relaxing or resizing it with learned potentials", "space_group": "C2/m", "cell": {"a": 14.4, "b": 3.679, "c": 6.461, "beta": 116.13}, "sites": [["Hf", "2a", 0, 0, 0], ["Hf", "4i", 0.2477, 0, 0.2304], ["Se", "4i", 0.1188, 0, 0.7785], ["Se", "4i", 0.375, 0, 0.6981]]}}, "values": {"formation_energy_eV_per_atom": -1.35, "energy_above_hull_meV_per_atom": 76, "cohesive_energy_eV_per_atom": 5.52, "band_gap_eV": 0.0, "states_at_fermi_level_per_eV_per_atom": 0.44, "unenhanced_sommerfeld_coefficient_mJ_per_K2_per_mol_of_atoms": 1.04, "density_g_per_cm3": 9.2, "volume_Å3_per_atom": 21.94, "magnetic_order": "none", "formation_energy_with_spin_orbit_eV_per_atom": -1.347, "band_gap_with_spin_orbit_eV": 0.0, "states_at_fermi_level_with_spin_orbit_per_eV_per_atom": 0.44, "dimensions_of_bonding": 3, "is_polar": false, "nearest_neighbours_Å": {"Hf–Se": 2.64}, "neighbours": {"Hf1": "6 Se (2 at 2.64 and 4 at 2.73 Å) and 4 Hf (2 at 3.24 and 2 at 3.63 Å) [HfSe₆ octahedron, angles 83 to 97°]", "Hf2": "6 Se at 2.66 to 2.90 Å and 3 Hf (2 at 3.22 and 1 at 3.24 Å) [HfSe₆ octahedron, angles 78 to 106°]", "Se1": "4 Hf (1 at 2.64, 2 at 2.66 and 1 at 2.68 Å)", "Se2": "5 Hf (2 at 2.73, 2 at 2.78 and 1 at 2.90 Å)"}, "lowest_mixture_of_other_formulas": [{"formula": "HfSe", "space_group": "P-6m2", "share_of_atoms": 0.571, "formation_energy_eV_per_atom": -1.331, "structure_is_by_analogy": true}, {"formula": "HfSe2", "space_group": "P-3m1", "share_of_atoms": 0.429, "formation_energy_eV_per_atom": -1.554, "structure_is_from": "the Materials Project"}], "energy_above_that_mixture_meV_per_atom": 76}, "notes_on_the_results": {"notes": ["Through its 6 Se, Hf1 shares faces with 2 Hf, edges with 2 Hf, and corners with 12 Hf (Hf–Se–Hf 124 to 131°). Through its 6 Se, Hf2 shares a face with 1 Hf, edges with 6 Hf, and corners with 6 Hf (Hf–Se–Hf 124 to 131°).", "Another structure of this formula, one built by analogy with a form of Ti₃Se₄, in space group P6_3/m, lies 34 meV per atom below the crystal. That structure has a formation energy of −1.384 eV per atom and 24.3 Å³ per atom, and is listed with 14 atoms in its primitive cell. On its own mesh of k-points, that structure's gap is zero in r²SCAN.", "No lower state came from starting with parallel or opposed spins. The first, coarse run had moments, which died in the relaxation."]}, "run_times": {"relaxation_and_ground_state": ["The learned potential PET-MAD, first guess at the structure, which DFT may not use (7 atoms): 10 s on 4 vCPUs (Intel Xeon).", "r²SCAN single point, 10 runs (7 atoms): from 13 s (60 k-points, spin-polarised) to 41 s (240 k-points, spin-polarised, light settings) on 4 vCPUs (AMD EPYC), summing to 3.7 min.", "r²SCAN single point, 4 runs: from 12 s (7 atoms, 648 k-points) to 17 s (14 atoms, 120 k-points, spin-polarised, light settings) on 16 vCPUs (AMD EPYC), summing to 55 s.", "r²SCAN relaxation, 3 runs (7 atoms): from 21 s (648 k-points, 6 steps) to 46 s (240 k-points, spin-polarised, 9 steps) on 16 vCPUs (AMD EPYC), summing to 1.7 min.", "r²SCAN single point with band energies (7 atoms, 288 k-points, bands at 414 k-points): 16 s on 16 vCPUs (AMD EPYC).", "r²SCAN single point with density of states (7 atoms, 135 k-points, 1,080-point k-mesh for the density of states): 11 s on 16 vCPUs (AMD EPYC).", "r²SCAN+SOC single point with density of states (7 atoms, 135 k-points, 1,080-point k-mesh for the density of states): 40 s on 16 vCPUs (AMD EPYC).", "Together these used 75 vCPU-minutes."]}}